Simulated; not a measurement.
{"formula": "Fr2NaAcI6", "space_group": "Fm-3m", "property": "band gap", "method": {"name": "HSE06, without phonons or spin–orbit coupling, but for the values that name the coupling", "program": "dft"}, "notes": ["The change that spin–orbit coupling makes to the gap is from HSE06 made self-consistent with it.", "The remaining notes are on the crystal's structure and ground state.", "Nearly all the compounds of Fr from which the hull is built are copies of like elements' compounds, so a missing competing phase is likelier than usual."], "values": {"band_gap_eV": 4.51, "gap_type": "direct", "valence_top_at": "Γ", "conduction_bottom_at": "Γ", "least_direct_gap_eV": 4.51, "band_gap_with_spin_orbit_eV": 4.28, "least_direct_gap_with_spin_orbit_eV": 4.28}, "structure": {"cell": {"a": 12.542}, "sites": [["Fr", "8c", 0.25, 0.25, 0.25], ["Na", "4a", 0, 0, 0], ["Ac", "4b", 0.5, 0.5, 0.5], ["I", "24e", 0.2442, 0, 0]], "relaxed_in": "r²SCAN+rVV10", "starting_structure": "a guess, made by putting other elements into another crystal's structure, with its cell estimated from like compounds, by learned potentials and a fit to DFT's volumes"}, "ground_state": {"method": "r²SCAN+rVV10", "program": "dft", "energy_above_hull_meV_per_atom": 48, "band_gap_eV": 4.09, "band_gap_with_spin_orbit_eV": 3.88, "magnetic_order": "none"}, "notes_on_the_results": {"on_the_method": {"known_error": "In our tests on ten ionic halides to which it gave 4 to 6 eV, HSE06 was 1.1 to 2.6 eV narrower than the measured band gap."}}, "run_times": {"this_property": ["HSE06 single point with band energies (10 atoms, 16 k-points, bands at 2 k-points): 24 s on 32 vCPUs (Intel Xeon).", "HSE06 single point (10 atoms, 2×2×2 k-mesh): 13 s on 16 vCPUs (Intel Xeon).", "HSE06+SOC single point (10 atoms, 2×2×2 k-mesh): 5.2 min on 32 vCPUs (Intel Xeon).", "Together these used 3.0 vCPU-hours."]}}